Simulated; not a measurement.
{"formula": "NbPt2Se3", "space_group": "P2_1/m", "property": "band gap", "method": {"name": "HSE06, without phonons or spin–orbit coupling, but for the values that name the coupling", "program": "dft", "known_error": "In our tests HSE06 closed several narrow gaps, of up to 0.3 eV, and an optical one of 0.75 eV. A zero can also be false where the real crystal has a lower symmetry."}, "notes": ["The calculation keeps the crystal's symmetry, so it could miss a gap that needs orbitals or charges to order, or atoms to pair."], "caution": "The crystal's structure or ground state is in some doubt; see the notes after the results.", "structure": {"cell": {"a": 7.271, "b": 3.604, "c": 10.689, "beta": 112.65}, "sites": [["Pt", "2e", 0.067, 0.25, 0.4341], ["Pt", "2e", 0.499, 0.25, 0.092], ["Nb", "2e", 0.2671, 0.25, 0.7033], ["Se", "2e", 0.6424, 0.25, 0.8167], ["Se", "2e", 0.6739, 0.25, 0.4792], ["Se", "2e", 0.8809, 0.25, 0.1766]], "relaxed_in": "r²SCAN+rVV10", "starting_structure": "a guess, made by putting other elements into a structure that a learned potential had relaxed, and scaling its cell"}, "values": {"band_gap_eV": 0.0, "band_gap_with_spin_orbit_eV": 0.0}, "ground_state": {"method": "r²SCAN+rVV10", "program": "dft", "energy_above_hull_meV_per_atom": 216, "band_gap_eV": 0.0, "band_gap_with_spin_orbit_eV": 0.0, "magnetic_order": "none"}, "notes_on_the_results": {"notes": ["When HSE06 is made self-consistent with spin–orbit coupling, there is still no gap.", "The remaining notes are on the crystal's structure and ground state.", "The crystal's relaxation moved far from the starting structure."]}, "run_times": {"this_property": ["HSE06 single point with band energies (12 atoms, 70 k-points, bands at 13 k-points): 39 s on 16 vCPUs (Intel Xeon).", "HSE06 single point (12 atoms, 70 k-points): 69 s on 16 vCPUs (Intel Xeon).", "r²SCAN+SOC single point with band energies (12 atoms, 120 k-points, with a search for the band edges over many further k-points): 39 s on 16 vCPUs (Intel Xeon).", "HSE06+SOC single point with band energies (12 atoms, 70 k-points, bands at 4 k-points): 2.8 min on 32 vCPUs (AMD EPYC).", "r²SCAN single point (12 atoms, 48 k-points): 7 s on 4 vCPUs (AMD EPYC).", "r²SCAN single point (12 atoms, 336 k-points): 22 s on 16 vCPUs (Intel Xeon).", "r²SCAN single point with band energies (12 atoms, 168 k-points, bands at 255 k-points): 19 s on 16 vCPUs (Intel Xeon).", "Together these used 2.3 vCPU-hours."]}}